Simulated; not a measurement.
{"material": "amorphous Al₀.₆Ta₀.₄O₁.₆₃N₀.₁₈ on monolayer MoTe₂", "family": "amorphous insulators on monolayer channels", "design": {"channel": "MoTe2", "host": "Al", "guest": "Ta", "share": 0.4, "nitrogen": 0.1}, "what": "one periodic stack of amorphous Al₀.₆Ta₀.₄O₁.₆₃N₀.₁₈ and monolayer MoTe₂, with two interfaces", "formula": "Al33Mo12Ta22H8N11O92Te24", "method": "A stack is periodic, with one perfect trigonal prismatic sheet of 12 formula units between the two faces of a film of the insulator. The film was melted and quenched alone by the learned potential PET-MAD, with every mass set to 25 u, and four hydrogens on each face, which extra anions balance (two H₂O in an oxide). Restraints kept it within 21 Å, the anions apart, and each hydrogen on an anion near its face. That potential, with D3's dispersion, laid the sheet on the film and set the stack's height. Then r²SCAN+rVV10 relaxed its atoms for up to about eight steps at Γ, and r²SCAN at one other k-point lined up the sheet and the film's middle by the potentials at their atoms. The insulator's edges are medians over 6 cells of the glass alone, which PET-MAD quenched and r²SCAN relaxed. They are from PBE0 with 1/ε∞ of exact exchange, in one snapshot of PET-MAD's zero-point and 300 K vibrations. The sheet is cut from the 2H crystal, as r²SCAN+rVV10 relaxes that. Its edges are the free sheet's in HSE06, each moved as spin–orbit coupling moves r²SCAN's. The code is our DFT code, but for the crystal, the spin–orbit shifts and the glass's ε∞, which are VASP's.", "check_against_measurements": {"summary": "This method failed its check, against 20 barriers for holes by photoemission on MoS₂ and WS₂ of one or more layers. A change of insulator was 1.31 eV off (root mean square), where 0.5 was allowed and predicting no change gives 1.28. The values were 1.0 eV off, and the worst, one each of TiO₂ and ZnO, 2.5 eV. Three changes of channel on silica were 0.95 eV off, against 0.57. Six conduction edges by internal photoemission were from 0.4 eV too low to 1.4 eV too high. These figures are from before hydrogen was tethered to the anions in the melt. The channel's gap, which the barrier for electrons subtracts, is unchecked, as are the density, the permittivity and the bonds.", "properties": {}}, "caveats": ["The barriers rest on the dipoles of the film's faces, which the potential and the assumed amount of hydrogen set, and the standard errors leave that out. The potential feels no long-range field, and nothing keeps a film unpolarised. So a stack's barriers are for the film's middle, between faces whose own can differ by 2 eV. An insulator that is grown on a sheet may meet it quite differently, and its screening of the sheet's gap isn't included.", "A stack has a gap if r²SCAN gives it over 0.3 eV at its one k-point. The others are averaged in, and the mean is unsound if they are the majority.", "By our own rule, a cell is partly crystallised if its cations' strongest Bragg peak is over half a perfect crystal's. Glassy ones have 0.15 to 0.4 of it, and some lie between.", "The hybrid's gaps of these glasses can miss those of real films by about 2 eV either way. Silica's is 9.9 eV against a measured 8.9 (Afanas'ev and Stesmans, 2000).", "The quick quench leaves defects in some films, such as molecules of water, or silicon with under four anions."], "this_stack": {"electron_barrier_ev": 0.807, "hole_barrier_ev": 3.245, "r2scan_gap_at_one_k_point_ev": 1.521}, "mean_of_all_stacks": {"electron_barrier_ev": 0.937, "hole_barrier_ev": 3.118, "percent_with_a_gap": 100.0}, "partly_crystallised": false, "strongest_bragg_peak_of_the_cations": 0.155, "closest_pair_across_without_hydrogen": {"atoms": "Te–O", "angstrom": 3.04}, "hydrogens_on_no_anion": 0, "oxygens_with_two_or_more_hydrogens": 0, "quench_ps": 14.1, "structure_from_learned_potential": {"lattice_angstrom": [[12.271, 0.0, 0.0], [-6.135, 10.627, 0.0], [0.0, 0.0, 27.762]], "sites_fractional": [["Mo", 0.1545, 0.6586, 0.0729], ["Te", 0.8207, 0.3264, 0.0075], ["Te", 0.8229, 0.3268, 0.1371], ["Mo", 0.322, 0.9929, 0.0724], ["Te", 0.9888, 0.6588, 0.0076], ["Te", 0.9888, 0.6589, 0.1379], ["Mo", 0.1546, 0.1601, 0.0724], ["Te", 0.8188, 0.8242, 0.0093], ["Te", 0.8227, 0.8265, 0.1385], ["Mo", 0.3194, 0.4907, 0.0737], ["Te", 0.9871, 0.1574, 0.0075], ["Te", 0.989, 0.161, 0.1374], ["Mo", 0.4881, 0.8268, 0.0744], ["Te", 0.1557, 0.4927, 0.0077], ["Te", 0.151, 0.4893, 0.1367], ["Mo", 0.4882, 0.3263, 0.0733], ["Te", 0.1543, 0.992, 0.008], ["Te", 0.1536, 0.9921, 0.1361], ["Mo", 0.6553, 0.6584, 0.0748], ["Te", 0.322, 0.3265, 0.0082], ["Te", 0.3203, 0.3245, 0.138], ["Mo", 0.8217, 0.9927, 0.0737], ["Te", 0.4886, 0.6593, 0.0112], ["Te", 0.4857, 0.6575, 0.139], ["Mo", 0.6554, 0.16, 0.073], ["Te", 0.3226, 0.8255, 0.0086], ["Te", 0.3198, 0.8262, 0.1376], ["Mo", 0.8224, 0.4932, 0.0729], ["Te", 0.4889, 0.1602, 0.0082], ["Te", 0.4881, 0.159, 0.1377], ["Mo", 0.9872, 0.8243, 0.0728], ["Te", 0.6549, 0.4932, 0.0088], ["Te", 0.6556, 0.4913, 0.1384], ["Mo", 0.9873, 0.3251, 0.0716], ["Te", 0.6546, 0.9918, 0.0091], ["Te", 0.6556, 0.9941, 0.1385], ["N", 0.632, 0.061, 0.6004], ["O", 0.466, 0.3084, 0.4012], ["Ta", 0.2832, 0.4224, 0.7961], ["Al", 0.2958, 0.5887, 0.59], ["O", 0.5776, 0.0266, 0.4972], ["O", 0.0564, 0.877, 0.753], ["O", 0.3034, 0.2919, 0.467], ["Ta", 0.5231, 0.9591, 0.4351], ["O", 0.7568, 0.5295, 0.371], ["O", 0.9238, 0.6055, 0.8844], ["Ta", 0.0543, 0.7927, 0.332], ["O", 0.8202, 0.9595, 0.2821], ["Al", 0.6035, 0.5317, 0.567], ["O", 0.5427, 0.7782, 0.4663], ["Al", 0.8191, 0.1233, 0.392], ["O", 0.7676, 0.3016, 0.5908], ["O", 0.1426, 0.734, 0.3807], ["O", 0.2668, 0.638, 0.2243], ["O", 0.5895, 0.6378, 0.8072], ["O", 0.4115, 0.9227, 0.6573], ["O", 0.4359, 0.7462, 0.607], ["Al", 0.9084, 0.9384, 0.4345], ["O", 0.135, 0.4768, 0.7247], ["O", 0.8555, 0.597, 0.4623], ["O", 0.3972, 0.4163, 0.8386], ["O", 0.3118, 0.628, 0.4112], ["O", 0.6458, 0.6606, 0.5278], ["O", 0.533, 0.1047, 0.4114], ["O", 0.3788, 0.5155, 0.4771], ["Al", 0.9746, 0.1219, 0.6471], ["O", 0.2564, 0.717, 0.8838], ["O", 0.6951, 0.4989, 0.7471], ["O", 0.3085, 0.2489, 0.6478], ["N", 0.9851, 0.9816, 0.6656], ["Al", 0.3117, 0.5307, 0.3604], ["N", 0.8501, 0.2044, 0.5137], ["Al", 0.2835, 0.7295, 0.3755], ["O", 0.999, 0.1888, 0.3125], ["Ta", 0.497, 0.8687, 0.7636], ["O", 0.3629, 0.9044, 0.7584], ["Al", 0.5292, 0.5521, 0.8606], ["O", 0.7835, 0.8415, 0.7466], ["O", 0.2674, 0.6376, 0.3254], ["O", 0.3153, 0.3935, 0.7326], ["O", 0.918, 0.1561, 0.7558], ["O", 0.8551, 0.974, 0.4891], ["O", 0.681, 0.9949, 0.415], ["Al", 0.3953, 0.9749, 0.3257], ["O", 0.5619, 0.5855, 0.6171], ["Ta", 0.2238, 0.0753, 0.3075], ["Al", 0.0808, 0.5791, 0.7362], ["Ta", 0.3794, 0.2221, 0.595], ["Ta", 0.9999, 0.8623, 0.8168], ["Ta", 0.6915, 0.1715, 0.5316], ["O", 0.6557, 0.5628, 0.8904], ["N", 0.0487, 0.9548, 0.321], ["O", 0.8176, 0.0691, 0.6677], ["O", 0.915, 0.2719, 0.4227], ["Ta", 0.2787, 0.8777, 0.6979], ["Ta", 0.4601, 0.4356, 0.4343], ["O", 0.231, 0.8905, 0.304], ["O", 0.7295, 0.5039, 0.5545], ["O", 0.1437, 0.1395, 0.7362], ["O", 0.1323, 0.2879, 0.8131], ["Ta", 0.8302, 0.4856, 0.3207], ["Al", 0.9437, 0.3635, 0.4817], ["O", 0.3048, 0.466, 0.2998], ["O", 0.9038, 0.0791, 0.5883], ["O", 0.803, 0.2057, 0.2503], ["O", 0.1542, 0.3953, 0.3715], ["O", 0.1537, 0.7282, 0.5813], ["O", 0.2771, 0.4418, 0.5688], ["O", 0.4443, 0.5202, 0.3835], ["O", 0.7803, 0.1703, 0.338], ["Al", 0.8431, 0.4653, 0.5761], ["N", 0.9368, 0.4211, 0.3364], ["O", 0.4713, 0.7607, 0.7136], ["Al", 0.0867, 0.6336, 0.6313], ["Ta", 0.0271, 0.672, 0.4382], ["O", 0.6514, 0.0047, 0.7554], ["O", 0.2735, 0.0933, 0.2421], ["O", 0.3636, 0.8182, 0.4637], ["O", 0.0903, 0.6292, 0.7957], ["Ta", 0.6501, 0.2113, 0.6414], ["O", 0.4757, 0.3703, 0.5618], ["Ta", 0.8228, 0.8438, 0.6812], ["O", 0.6812, 0.8961, 0.554], ["Al", 0.1016, 0.9928, 0.7087], ["Ta", 0.2529, 0.7879, 0.526], ["Ta", 0.5063, 0.6677, 0.6581], ["Ta", 0.1994, 0.1116, 0.4875], ["Ta", 0.2198, 0.3711, 0.5094], ["O", 0.3347, 0.5389, 0.6531], ["O", 0.2614, 0.1036, 0.5521], ["O", 0.0138, 0.0201, 0.8196], ["O", 0.8394, 0.7008, 0.8094], ["O", 0.2264, 0.2218, 0.3179], ["Al", 0.0203, 0.4078, 0.3882], ["Al", 0.7417, 0.4585, 0.4935], ["O", 0.4118, 0.882, 0.3706], ["Ta", 0.0883, 0.6501, 0.8605], ["Ta", 0.7993, 0.5224, 0.6912], ["O", 0.6304, 0.5076, 0.4556], ["Al", 0.1691, 0.4471, 0.6686], ["O", 0.1031, 0.4134, 0.4931], ["O", 0.057, 0.4882, 0.8841], ["O", 0.3004, 0.5767, 0.8115], ["O", 0.7784, 0.7786, 0.4387], ["Al", 0.6765, 0.1807, 0.2952], ["O", 0.4545, 0.6315, 0.8912], ["O", 0.525, 0.0594, 0.2909], ["O", 0.7038, 0.3383, 0.2905], ["N", 0.1239, 0.7816, 0.4848], ["O", 0.0842, 0.39, 0.2712], ["Al", 0.7859, 0.1156, 0.7242], ["N", 0.8967, 0.8218, 0.8889], ["O", 0.1059, 0.2766, 0.6623], ["Al", 0.7765, 0.6372, 0.4181], ["Al", 0.4243, 0.1542, 0.4081], ["N", 0.1489, 0.7089, 0.6896], ["O", 0.576, 0.6266, 0.7105], ["O", 0.684, 0.8363, 0.6439], ["Al", 0.7383, 0.9893, 0.6092], ["Al", 0.2274, 0.2651, 0.6961], ["O", 0.2943, 0.651, 0.5282], ["Al", 0.8111, 0.6489, 0.8745], ["O", 0.3514, 0.0854, 0.3518], ["Al", 0.377, 0.6661, 0.4699], ["O", 0.9203, 0.5526, 0.6268], ["O", 0.3214, 0.0887, 0.4555], ["O", 0.893, 0.4551, 0.5173], ["Al", 0.3679, 0.6899, 0.8567], ["O", 0.0649, 0.9927, 0.4515], ["Al", 0.9277, 0.2849, 0.2973], ["O", 0.0211, 0.5113, 0.4342], ["O", 0.2319, 0.9957, 0.6829], ["Al", 0.2239, 0.5396, 0.2736], ["N", 0.9468, 0.6578, 0.295], ["Ta", 0.6981, 0.654, 0.7588], ["Al", 0.0369, 0.1465, 0.7826], ["Al", 0.1586, 0.3214, 0.3129], ["O", 0.714, 0.2, 0.6993], ["O", 0.6767, 0.3822, 0.6552], ["Al", 0.4713, 0.9106, 0.6014], ["O", 0.4805, 0.166, 0.6223], ["Al", 0.9313, 0.1142, 0.5263], ["N", 0.8226, 0.6903, 0.6854], ["O", 0.3807, 0.928, 0.5563], ["O", 0.6617, 0.2897, 0.4981], ["O", 0.1093, 0.8282, 0.8503], ["O", 0.1414, 0.526, 0.6195], ["Ta", 0.6869, 0.8117, 0.5003], ["N", 0.1031, 0.19, 0.5176], ["O", 0.9001, 0.029, 0.3859], ["O", 0.9527, 0.751, 0.3937], ["Al", 0.9412, 0.0264, 0.3236], ["O", 0.488, 0.8194, 0.8267], ["O", 0.9184, 0.5034, 0.7229], ["H", 0.7737, 0.8713, 0.2754], ["H", 0.2781, 0.0253, 0.2268], ["H", 0.8002, 0.1263, 0.244], ["H", 0.3072, 0.7248, 0.2339], ["H", 0.9599, 0.8546, 0.9163], ["H", 0.4735, 0.6517, 0.9251], ["H", 0.8451, 0.8653, 0.8917], ["H", 0.9729, 0.4177, 0.8854]]}, "structure_after_r2scan": {"lattice_angstrom": [[12.271, 0.0, 0.0], [-6.135, 10.627, 0.0], [0.0, 0.0, 27.762]], "sites_fractional": [["Mo", 0.1128, 0.6538, 0.0746], ["Te", 0.7774, 0.3206, 0.0081], ["Te", 0.7779, 0.3215, 0.1383], ["Mo", 0.278, 0.9869, 0.0739], ["Te", 0.9463, 0.6541, 0.0097], ["Te", 0.944, 0.6526, 0.1388], ["Mo", 0.1116, 0.1542, 0.0741], ["Te", 0.7764, 0.8197, 0.0097], ["Te", 0.7778, 0.8196, 0.1395], ["Mo", 0.275, 0.4844, 0.0748], ["Te", 0.9436, 0.1523, 0.0093], ["Te", 0.9443, 0.1544, 0.1385], ["Mo", 0.4448, 0.8225, 0.075], ["Te", 0.1114, 0.4872, 0.0091], ["Te", 0.1074, 0.4839, 0.1389], ["Mo", 0.4441, 0.3211, 0.0742], ["Te", 0.1107, 0.9867, 0.0093], ["Te", 0.1095, 0.9857, 0.1379], ["Mo", 0.6134, 0.6526, 0.0744], ["Te", 0.2774, 0.3204, 0.0092], ["Te", 0.2772, 0.3196, 0.1397], ["Mo", 0.7769, 0.9859, 0.0745], ["Te", 0.4442, 0.6535, 0.0119], ["Te", 0.446, 0.6528, 0.1384], ["Mo", 0.6123, 0.1544, 0.0736], ["Te", 0.2788, 0.8209, 0.0095], ["Te", 0.2776, 0.8218, 0.1395], ["Mo", 0.7774, 0.4865, 0.0735], ["Te", 0.4444, 0.1543, 0.0092], ["Te", 0.4462, 0.1544, 0.1383], ["Mo", 0.9433, 0.8194, 0.0741], ["Te", 0.6108, 0.4864, 0.0088], ["Te", 0.6119, 0.4861, 0.1393], ["Mo", 0.9429, 0.3201, 0.0732], ["Te", 0.611, 0.9865, 0.0094], ["Te", 0.6121, 0.9888, 0.1395], ["N", 0.6435, 0.0631, 0.5995], ["O", 0.481, 0.3115, 0.4004], ["Ta", 0.2696, 0.4486, 0.7846], ["Al", 0.3041, 0.5867, 0.5911], ["O", 0.5881, 0.0271, 0.4974], ["O", 0.0579, 0.8811, 0.7592], ["O", 0.3135, 0.2924, 0.4655], ["Ta", 0.5344, 0.9593, 0.4351], ["O", 0.7711, 0.5262, 0.3741], ["O", 0.9249, 0.6073, 0.8835], ["Ta", 0.0651, 0.7918, 0.3331], ["O", 0.8281, 0.9474, 0.2842], ["Al", 0.6136, 0.5328, 0.5651], ["O", 0.5534, 0.7779, 0.4653], ["Al", 0.8299, 0.1217, 0.3915], ["O", 0.7756, 0.3005, 0.5917], ["O", 0.1524, 0.7306, 0.3815], ["O", 0.274, 0.6299, 0.2234], ["O", 0.6005, 0.6651, 0.8025], ["O", 0.4248, 0.9306, 0.6568], ["O", 0.4484, 0.752, 0.6067], ["Al", 0.921, 0.9374, 0.4335], ["O", 0.1613, 0.4939, 0.7312], ["O", 0.867, 0.5992, 0.4646], ["O", 0.3954, 0.4404, 0.8197], ["O", 0.3208, 0.6275, 0.4118], ["O", 0.6607, 0.6642, 0.5266], ["O", 0.5475, 0.1064, 0.4119], ["O", 0.3908, 0.5161, 0.4775], ["Al", 0.9844, 0.1224, 0.6465], ["O", 0.2548, 0.7174, 0.8877], ["O", 0.7134, 0.5124, 0.7473], ["O", 0.3119, 0.2412, 0.6469], ["N", 0.002, 0.9861, 0.6666], ["Al", 0.3223, 0.5296, 0.3611], ["N", 0.8598, 0.2027, 0.5139], ["Al", 0.2942, 0.7285, 0.3749], ["O", 0.0093, 0.1862, 0.3128], ["Ta", 0.5028, 0.8493, 0.7679], ["O", 0.3777, 0.8959, 0.7601], ["Al", 0.526, 0.5576, 0.8509], ["O", 0.8032, 0.8501, 0.7437], ["O", 0.2806, 0.6364, 0.3254], ["O", 0.3013, 0.402, 0.7216], ["O", 0.9201, 0.1486, 0.7568], ["O", 0.8693, 0.9739, 0.4884], ["O", 0.693, 0.9946, 0.4161], ["Al", 0.4068, 0.9743, 0.325], ["O", 0.5753, 0.5895, 0.6148], ["Ta", 0.2344, 0.075, 0.3085], ["Al", 0.0958, 0.5924, 0.7386], ["Ta", 0.3875, 0.2233, 0.5934], ["Ta", 0.0083, 0.876, 0.8235], ["Ta", 0.7021, 0.1724, 0.532], ["O", 0.6494, 0.5544, 0.8781], ["N", 0.0605, 0.954, 0.3223], ["O", 0.8275, 0.0667, 0.6671], ["O", 0.9243, 0.2698, 0.4226], ["Ta", 0.2962, 0.8803, 0.7001], ["Ta", 0.4714, 0.4352, 0.4342], ["O", 0.2411, 0.8905, 0.3058], ["O", 0.7387, 0.5027, 0.5552], ["O", 0.1525, 0.1421, 0.7393], ["O", 0.1335, 0.3083, 0.8085], ["Ta", 0.8403, 0.4833, 0.3221], ["Al", 0.9522, 0.3618, 0.4816], ["O", 0.315, 0.4619, 0.3015], ["O", 0.9161, 0.0781, 0.5876], ["O", 0.8163, 0.2153, 0.2498], ["O", 0.1647, 0.3943, 0.3731], ["O", 0.1692, 0.7219, 0.5821], ["O", 0.2822, 0.4379, 0.5688], ["O", 0.4566, 0.5223, 0.3842], ["O", 0.792, 0.1688, 0.3373], ["Al", 0.8519, 0.464, 0.5771], ["N", 0.949, 0.4211, 0.3366], ["O", 0.4708, 0.7429, 0.7152], ["Al", 0.0994, 0.6307, 0.6327], ["Ta", 0.0369, 0.6705, 0.4388], ["O", 0.6536, 0.9846, 0.7536], ["O", 0.2734, 0.0975, 0.2426], ["O", 0.3755, 0.8184, 0.4649], ["O", 0.1007, 0.6534, 0.7954], ["Ta", 0.6577, 0.2108, 0.6424], ["O", 0.4835, 0.3723, 0.5603], ["Ta", 0.838, 0.8463, 0.6782], ["O", 0.6935, 0.9, 0.5521], ["Al", 0.1106, 0.9921, 0.7136], ["Ta", 0.2657, 0.7871, 0.5264], ["Ta", 0.5238, 0.6753, 0.6559], ["Ta", 0.2111, 0.1111, 0.486], ["Ta", 0.2304, 0.3732, 0.5085], ["O", 0.3538, 0.5445, 0.6499], ["O", 0.2723, 0.1023, 0.5508], ["O", 0.0295, 0.0371, 0.8254], ["O", 0.8498, 0.7125, 0.8101], ["O", 0.2354, 0.2186, 0.3245], ["Al", 0.0307, 0.4069, 0.3887], ["Al", 0.7518, 0.4578, 0.4941], ["O", 0.422, 0.8818, 0.3711], ["Ta", 0.0911, 0.6566, 0.8612], ["Ta", 0.8155, 0.5274, 0.6921], ["O", 0.6412, 0.5063, 0.4568], ["Al", 0.1978, 0.4507, 0.675], ["O", 0.1116, 0.4134, 0.4936], ["O", 0.0573, 0.488, 0.8738], ["O", 0.3108, 0.6091, 0.8078], ["O", 0.7886, 0.7786, 0.4378], ["Al", 0.6882, 0.1798, 0.2946], ["O", 0.4492, 0.6222, 0.8888], ["O", 0.5377, 0.057, 0.2909], ["O", 0.713, 0.3369, 0.2926], ["N", 0.1348, 0.7784, 0.4859], ["O", 0.096, 0.388, 0.2727], ["Al", 0.7879, 0.1028, 0.7241], ["N", 0.8872, 0.8185, 0.891], ["O", 0.1109, 0.2756, 0.6627], ["Al", 0.788, 0.6367, 0.4197], ["Al", 0.4396, 0.1572, 0.4068], ["N", 0.1632, 0.7144, 0.69], ["O", 0.6066, 0.6424, 0.7061], ["O", 0.6973, 0.8402, 0.6412], ["Al", 0.75, 0.9914, 0.6075], ["Al", 0.2285, 0.2559, 0.6946], ["O", 0.3069, 0.6492, 0.5286], ["Al", 0.8091, 0.6464, 0.873], ["O", 0.3686, 0.0881, 0.3508], ["Al", 0.3882, 0.6658, 0.4702], ["O", 0.933, 0.5517, 0.627], ["O", 0.335, 0.0918, 0.4539], ["O", 0.8998, 0.4509, 0.5181], ["Al", 0.3714, 0.6988, 0.8603], ["O", 0.0774, 0.9905, 0.4502], ["Al", 0.9392, 0.2832, 0.2971], ["O", 0.0273, 0.508, 0.4349], ["O", 0.2463, 0.9986, 0.6915], ["Al", 0.236, 0.5364, 0.2737], ["N", 0.9548, 0.6567, 0.2968], ["Ta", 0.7162, 0.6681, 0.7598], ["Al", 0.0465, 0.1551, 0.7847], ["Al", 0.1691, 0.3182, 0.3147], ["O", 0.7151, 0.1875, 0.7], ["O", 0.692, 0.3826, 0.6579], ["Al", 0.4813, 0.9143, 0.6008], ["O", 0.4918, 0.1705, 0.6204], ["Al", 0.9436, 0.1137, 0.5254], ["N", 0.8475, 0.6976, 0.6822], ["O", 0.3893, 0.931, 0.5563], ["O", 0.6685, 0.2884, 0.4984], ["O", 0.1151, 0.8398, 0.8567], ["O", 0.155, 0.5232, 0.6256], ["Ta", 0.6993, 0.8139, 0.4987], ["N", 0.1149, 0.1906, 0.5149], ["O", 0.9107, 0.0281, 0.3859], ["O", 0.9638, 0.751, 0.3949], ["Al", 0.9518, 0.0235, 0.3236], ["O", 0.4993, 0.8305, 0.8344], ["O", 0.935, 0.5062, 0.7233], ["H", 0.8035, 0.8671, 0.2702], ["H", 0.2411, 0.0338, 0.2177], ["H", 0.8165, 0.1448, 0.2343], ["H", 0.3319, 0.7175, 0.2294], ["H", 0.9416, 0.8491, 0.921], ["H", 0.466, 0.6318, 0.9234], ["H", 0.8283, 0.8542, 0.8925], ["H", 0.9733, 0.4173, 0.8744]]}, "definitions": "The barrier for holes is the channel's valence edge less the insulator's, and that for electrons is the insulator's conduction edge less the channel's. By our own rule, the glass's valence edge passes over one filled level for every 20 anions, which in oxides usually puts it 0.2 to 0.7 eV under the highest, and with nitrogen can put it further. Its conduction edge passes over up to as many empty levels that are spread over fewer than ten atoms.", "run_times": ["r²SCAN and HSE06 on the channel in our DFT code, 2 runs (3 to 12 atoms): 17 to 235 s each on 16 vCPUs (AMD EPYC, Intel Xeon).", "melt, quench and vibrations of the glass with PET-MAD, 6 runs (112 atoms): 1,071 to 1,195 s each on 4 vCPUs (Intel Xeon).", "r²SCAN relaxation of the glass in our DFT code, 6 runs (112 atoms): 168 to 369 s each on 16 vCPUs (AMD EPYC, Intel Xeon).", "levels of the glass in our DFT code, once with HSE06 and twice with dielectric-dependent PBE0, 6 runs (112 atoms): 182 to 324 s each on 16 vCPUs (AMD EPYC).", "melt and quench of the film with PET-MAD, 16 runs (166 atoms): 1,031 to 3,169 s each on 4 vCPUs (AMD EPYC, Intel Xeon).", "relaxation of the sheet on the film with PET-MAD and D3, 16 runs (202 atoms): 475 to 1,408 s each on 4 vCPUs (AMD EPYC, Intel Xeon).", "r²SCAN+rVV10 relaxation of the stack in our DFT code, 16 runs (202 atoms): 98 to 192 s each on 16 vCPUs (AMD EPYC, Intel Xeon)."]}